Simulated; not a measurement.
{"formula": "EuHfO3", "space_group": "Imma", "property": "band gap", "method": {"name": "HSE06, without phonons or spin–orbit coupling", "program": "our DFT code", "known_error": "In our tests on three rock-salt chalcogenides of divalent europium, HSE06's gap was 1 to 1.5 eV narrower than the measured one, and we have no test on its other compounds."}, "notes": ["With divalent europium this gap depends on the code: VASP's is usually about 0.3 eV narrower than our DFT code's.", "HSE06 with spin–orbit coupling isn't set up here for magnets.", "The remaining notes are on the crystal's structure and ground state.", "r²SCAN can make the volume of a compound of divalent Eu 5% too small.", "r²SCAN puts europium's filled 4f states too high, so the real gap may be much wider than r²SCAN's.", "The ground state's two gaps alone don't show whether spin–orbit coupling has inverted the bands.", "r²SCAN can choose the wrong magnetic order, or give one to a crystal that really has none."], "caution": "The crystal's structure or ground state is in some doubt; see the notes after the results.", "values": {"band_gap_eV": 2.18, "gap_type": "direct", "valence_top_at": "Γ", "conduction_bottom_at": "Γ", "least_direct_gap_eV": 2.18, "band_gap_with_spin_orbit_eV": null}, "structure": {"cell": {"a": 5.771, "b": 8.107, "c": 5.796}, "sites": [["Eu", "4e", 0, 0.25, 0.4871], ["Hf", "4a", 0, 0, 0], ["O", "4e", 0, 0.25, 0.9144], ["O", "8g", 0.25, 0.0474, 0.25]], "relaxed_in": "r²SCAN", "starting_structure": "a calculated one from the Open Quantum Materials Database"}, "ground_state": {"method": "r²SCAN", "program": "our DFT code", "energy_above_hull_meV_per_atom": 6, "band_gap_eV": 0.33, "band_gap_with_spin_orbit_eV": 0.08, "magnetic_order": "ferromagnetic", "kind_of_order_is_decided_in_this_method": false}, "notes_on_the_results": {"notes": ["Both edges belong to the majority spin.", "The remaining notes are on the crystal's structure and ground state.", "The crystal lies 6 meV per atom above another structure of this formula, one built by analogy with a form of SrHfO₃, in space group Pnma.", "The magnetic order is undecided, since the lowest states are too close to rank with confidence.", "The gap depends on the order: in r²SCAN and on the same k-points, another state, with opposed spins and no net moment, has a gap that is 0.13 eV wider."]}, "run_times": {"this_property": ["Our DFT code, HSE06 single point (10 atoms, 4×4×4 k-mesh, spin-polarised): 45 s on 16 vCPUs (Intel Xeon)."]}}